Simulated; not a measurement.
{"material": "amorphous SiO₂/largely crystalline HfO₂ with an oxide layer of Ce, at 10.9×10¹⁴ cations/cm²", "family": "thinner and thicker dipole layers between amorphous silica and largely crystalline hafnia", "design": {"dopant": "Ce", "codopant": null, "share": 50, "cations": 12}, "added_cations_1e14_per_cm2": {"Ce": 10.88}, "method": "Learned potentials made this structure. NEP89 quenched the two films, and PET-MAD relaxed them, and then, with every mass set to 25 u, melted the middle of the stack at 5000 K, held it at 3200 K for 4.5 ps, cooled it to 1400 K in 9 ps and then to 100 K, and relaxed it. r²SCAN at 500 eV (PAW, Γ point, dipole correction) then relaxed it for up to 12 steps, towards 0.12 eV/Å. Atoms tagged 0 stayed where the potentials put them, and those tagged 2 moved as one body. The undoped stacks' and crystalline oxides' values were calculated beforehand in the DFT code, with the same PAW files. A threshold shift is the vacuum step of a blank, which is the same stack with a layer of HfO₂, less this stack's. The blank's layer has as many cations as this one. What HSE06 adds to the blank is taken from a blank with eight. No cell was tested for whether bonds still join the silica to the hafnia.", "check_against_measurements": "At this dose the method failed its check. With La, Al and Y, mean shifts from the blank were 0.37 V off, where predicting no shift gives 0.29, though the three came out in the measured order. From the stack with no layer, which wasn't the check's zero, they were 0.20 V off. The measured values were interpolated or scaled from other doses, and the other elements and quantities are unchecked at this one. No measured shift was compared for Ce.", "limits": "There is no silicon channel, gate metal or fixed charge, and the layer was put at the interface by hand. The potentials have no explicit long-range electrostatics. PET-MAD's energies favour large dipoles more than r²SCAN's do, so it probably exaggerates differences between layers. The slab's free faces can set its gap. The melt's height is fixed by an assumed volume for each oxide, which the added thickness mostly repeats.", "note": "This is one small glass. Its step scatters from glass to glass by 0.6 to 1.2 V, depending on the layer, so only the mean of many is a prediction. A state's shares are as the DFT code divides it among the atoms, and another division would give other shares.", "zero_of_the_shifts": "The blank only adds HfO₂ to HfO₂, which should shift nothing, yet its vacuum step lies 0.41 ± 0.05 V from that of the stack with no layer, for an unknown cause. So the zero of these shifts is unsure by about that much, and those from the blank were mostly more negative than the measured ones.", "threshold_shift_of_all_cells_V": {"mean": -0.742, "standard_error": 0.063, "cells": 125, "mean_from_the_stack_with_no_layer": -0.341}, "r2SCAN": {"vacuum_step_hafnia_less_silica_eV": -1.854, "slab_gap_eV": 1.496, "highest_filled_state_shares": {"O": 0.92, "Si": 0.03, "Hf": 0.0, "Ce": 0.05}, "lowest_empty_state_shares": {"O": 0.04, "Si": 0.0, "Hf": 0.0, "Ce": 0.96}, "threshold_shift_V": -0.128, "largest_force_left_eV_per_angstrom": 0.199, "dopants": {"Ce": {"effective_coordination_number": 5.26, "oxygen_bond_angstrom": 2.243, "share_of_its_oxygens_on_Si": 0.36, "share_of_its_oxygens_on_Hf": 0.51}}, "Si_O_Si_bridges": 39, "oxygens_on_one_Si": 18, "O_O_bonds": 0}, "structure_from_the_learned_potentials": {"cell_angstrom": [10.5, 10.5, 31.0], "elements": "O O O O Si O Si O O O O O Si O O Si Si Si O Si Si O O O Si O Si O O Si O O O Si O O O O O Si Si O O Si O O O O O Si Si O O O O O O Si Si O Si O O O Si Si O O Si O O Si O O Hf Hf O O O O O O O O O Hf Hf O Hf O Hf Hf Hf Hf O O Hf O Hf O O O O O O O O Hf Hf O Hf Hf Hf O O O Hf O O O O O O Hf O Hf O O O O O O Hf Hf O O O Hf O O O O Hf Hf O Ce Ce O O Ce O Ce Ce O O Ce O Ce O O O O O O O O Ce O Ce O O O Ce O O O Ce O O Ce", "tags": "101100001101111010111001000011101101111100010001011101000000111001010010112112121122211212111222212212111212222211222221211211111212212111122212111111111111111111111111111111111111", "positions_angstrom": [[5.179, 3.894, 11.326], [8.443, 6.073, 7.887], [7.856, 1.919, 11.818], [1.152, 9.908, 17.557], [9.724, 2.888, 8.368], [2.887, 0.908, 8.072], [4.263, 3.494, 7.04], [10.034, 6.24, 5.877], [0.776, 9.0, 10.22], [9.422, 10.41, 11.432], [4.219, 4.968, 6.374], [8.878, 6.39, 10.448], [3.568, 1.776, 9.294], [2.337, 5.158, 21.871], [0.562, 5.499, 11.242], [7.697, 0.242, 5.898], [4.196, 3.91, 12.622], [8.454, 5.959, 6.254], [4.043, 10.204, 12.115], [2.017, 5.598, 11.914], [4.132, 6.556, 14.438], [3.634, 6.554, 8.235], [2.22, 6.694, 6.071], [5.838, 0.15, 14.819], [1.938, 1.7, 6.986], [7.77, 4.581, 5.663], [6.352, 8.117, 6.157], [4.83, 7.526, 6.013], [7.48, 4.367, 9.838], [4.636, 8.683, 12.157], [0.055, 0.205, 20.162], [3.028, 2.708, 6.284], [8.922, 8.781, 8.992], [8.71, 5.303, 9.271], [8.655, 2.882, 7.181], [9.368, 1.901, 9.63], [7.552, 1.829, 21.232], [5.522, 6.916, 15.297], [2.552, 1.798, 10.551], [9.322, 1.551, 11.227], [7.491, 9.409, 8.541], [9.236, 10.458, 5.454], [0.541, 7.594, 7.972], [0.067, 9.289, 11.667], [6.641, 9.567, 5.425], [3.904, 3.24, 8.633], [10.012, 4.357, 9.003], [6.841, 9.888, 9.924], [6.643, 8.289, 7.74], [4.121, 6.718, 9.8], [6.312, 4.969, 10.819], [5.564, 6.004, 9.837], [7.672, 0.173, 7.532], [9.959, 7.879, 12.261], [0.144, 10.117, 7.739], [0.609, 8.67, 5.57], [5.844, 3.1, 6.869], [0.024, 8.908, 8.82], [0.727, 7.261, 6.371], [7.322, 1.73, 5.346], [9.766, 6.311, 11.784], [2.574, 4.102, 12.395], [3.043, 5.965, 10.732], [1.306, 0.767, 5.814], [0.179, 10.134, 6.109], [1.564, 8.398, 18.062], [0.671, 2.4, 7.787], [6.863, 5.606, 12.195], [3.73, 6.478, 6.638], [7.495, 7.1, 5.611], [4.997, 1.246, 9.804], [7.357, 3.101, 6.252], [4.573, 5.166, 13.624], [2.739, 10.493, 19.849], [7.477, 7.092, 25.226], [0.942, 3.69, 21.506], [2.054, 4.026, 19.52], [8.625, 1.842, 25.654], [2.991, 6.961, 20.371], [8.951, 3.593, 23.841], [10.338, 1.675, 18.066], [6.693, 5.692, 17.674], [3.375, 5.338, 25.652], [0.978, 3.589, 23.648], [0.938, 8.841, 25.607], [1.427, 0.223, 21.604], [9.163, 1.788, 19.936], [8.626, 8.84, 25.654], [6.251, 3.454, 21.528], [6.226, 3.594, 23.642], [5.112, 6.995, 17.585], [3.852, 8.831, 20.247], [1.337, 7.084, 21.579], [7.478, 3.592, 25.228], [3.381, 8.846, 25.651], [6.185, 8.843, 25.596], [4.817, 8.844, 24.121], [10.368, 8.702, 21.987], [10.069, 8.842, 24.132], [3.38, 1.842, 25.65], [2.616, 0.955, 14.624], [3.697, 3.592, 23.833], [7.776, 3.0, 18.741], [8.184, 10.453, 19.324], [2.426, 8.918, 21.804], [3.701, 7.093, 23.841], [10.261, 9.155, 15.198], [4.816, 1.844, 24.121], [7.48, 0.091, 25.228], [0.936, 1.844, 25.609], [10.068, 1.843, 24.133], [2.23, 3.591, 25.231], [6.362, 0.135, 21.518], [10.259, 1.865, 22.033], [8.95, 7.095, 23.836], [6.18, 5.343, 25.598], [2.23, 7.092, 25.232], [6.227, 7.091, 23.64], [0.979, 7.095, 23.647], [10.369, 5.555, 21.918], [3.7, 0.095, 23.834], [10.38, 5.061, 17.87], [8.432, 7.268, 19.778], [2.235, 0.092, 25.233], [7.75, 9.094, 21.577], [9.359, 8.974, 20.27], [2.154, 2.042, 21.174], [9.989, 3.578, 20.114], [5.048, 3.561, 19.926], [0.933, 5.346, 25.6], [2.765, 2.75, 17.066], [8.623, 5.345, 25.651], [4.814, 5.342, 24.123], [3.633, 5.064, 20.308], [6.184, 1.845, 25.595], [8.237, 7.273, 14.902], [7.514, 4.984, 20.955], [10.099, 0.298, 16.476], [5.417, 7.377, 19.589], [8.953, 0.092, 23.842], [0.979, 0.091, 23.652], [6.228, 0.091, 23.641], [6.619, 10.441, 18.011], [10.064, 5.345, 24.127], [5.132, 1.756, 22.055], [6.139, 0.648, 11.411], [10.124, 3.427, 14.087], [9.372, 5.554, 13.164], [6.205, 8.98, 12.553], [6.72, 7.065, 21.356], [1.185, 9.784, 12.68], [2.287, 1.125, 12.542], [6.998, 9.015, 14.897], [3.221, 8.294, 18.192], [1.052, 7.305, 16.965], [8.796, 5.151, 19.088], [5.498, 10.197, 19.746], [0.335, 7.266, 14.77], [5.115, 8.881, 21.952], [1.821, 6.535, 13.201], [5.419, 1.411, 17.472], [3.11, 6.339, 15.645], [5.078, 5.264, 21.93], [0.68, 4.922, 15.277], [4.352, 8.109, 10.637], [4.039, 7.768, 13.356], [5.857, 3.626, 17.829], [8.201, 3.764, 14.876], [1.875, 4.976, 17.121], [10.376, 1.678, 15.135], [0.722, 8.041, 19.501], [10.498, 2.219, 12.14], [1.954, 1.674, 18.732], [5.459, 3.578, 15.762], [3.999, 5.364, 18.17], [8.135, 10.431, 16.577], [7.168, 5.418, 14.31], [4.351, 2.416, 13.196], [6.035, 8.783, 17.132], [4.353, 1.722, 15.429]]}, "structure_after_r2SCAN": {"cell_angstrom": [10.5, 10.5, 31.0], "elements": "O O O O Si O Si O O O O O Si O O Si Si Si O Si Si O O O Si O Si O O Si O O O Si O O O O O Si Si O O Si O O O O O Si Si O O O O O O Si Si O Si O O O Si Si O O Si O O Si O O Hf Hf O O O O O O O O O Hf Hf O Hf O Hf Hf Hf Hf O O Hf O Hf O O O O O O O O Hf Hf O Hf Hf Hf O O O Hf O O O O O O Hf O Hf O O O O O O Hf Hf O O O Hf O O O O Hf Hf O Ce Ce O O Ce O Ce Ce O O Ce O Ce O O O O O O O O Ce O Ce O O O Ce O O O Ce O O Ce", "tags": "101100001101111010111001000011101101111100010001011101000000111001010010112112121122211212111222212212111212222211222221211211111212212111122212111111111111111111111111111111111111", "positions_angstrom": [[5.075, 3.907, 11.211], [8.443, 6.073, 7.887], [7.942, 2.075, 11.794], [1.343, 10.032, 17.085], [9.724, 2.888, 8.368], [2.887, 0.908, 8.072], [4.263, 3.494, 7.04], [10.034, 6.24, 5.877], [0.762, 9.047, 10.226], [9.422, 10.489, 11.5], [4.219, 4.968, 6.374], [8.741, 6.35, 10.416], [3.594, 1.765, 9.298], [2.607, 5.263, 21.456], [0.624, 5.854, 10.957], [7.697, 0.242, 5.898], [4.045, 4.014, 12.46], [8.454, 5.959, 6.254], [4.188, 10.236, 12.049], [2.01, 5.814, 11.764], [4.465, 6.679, 14.175], [3.634, 6.554, 8.235], [2.22, 6.694, 6.071], [6.408, 0.358, 14.135], [1.938, 1.7, 6.986], [7.77, 4.581, 5.663], [6.352, 8.117, 6.157], [4.83, 7.526, 6.013], [7.435, 4.287, 9.754], [4.781, 8.718, 11.964], [0.333, 0.334, 19.685], [3.028, 2.708, 6.284], [8.924, 8.778, 9.01], [8.663, 5.254, 9.234], [8.655, 2.882, 7.181], [9.362, 1.863, 9.586], [7.853, 1.942, 20.806], [5.965, 7.067, 14.728], [2.632, 1.747, 10.605], [9.37, 1.623, 11.189], [7.491, 9.409, 8.541], [9.236, 10.458, 5.454], [0.541, 7.594, 7.972], [0.027, 9.32, 11.652], [6.641, 9.567, 5.425], [3.904, 3.24, 8.633], [10.012, 4.357, 9.003], [6.874, 9.921, 9.92], [6.643, 8.289, 7.74], [4.23, 6.798, 9.73], [6.314, 4.906, 10.785], [5.658, 6.068, 9.875], [7.672, 0.173, 7.532], [9.781, 7.949, 12.179], [0.144, 10.117, 7.739], [0.609, 8.67, 5.57], [5.844, 3.1, 6.869], [0.024, 8.908, 8.82], [0.727, 7.261, 6.371], [7.322, 1.73, 5.346], [9.756, 6.388, 11.636], [2.426, 4.278, 12.251], [3.191, 6.112, 10.749], [1.306, 0.767, 5.814], [0.179, 10.134, 6.109], [1.842, 8.564, 17.622], [0.671, 2.4, 7.787], [6.933, 5.344, 12.208], [3.73, 6.478, 6.638], [7.495, 7.1, 5.611], [5.043, 1.266, 9.784], [7.357, 3.101, 6.252], [4.504, 5.198, 13.488], [3.011, 10.606, 19.394], [7.787, 7.215, 24.772], [1.172, 3.828, 21.048], [2.305, 4.19, 19.078], [8.935, 1.965, 25.199], [3.287, 7.074, 19.95], [9.261, 3.716, 23.386], [10.619, 1.862, 17.595], [6.886, 5.726, 17.029], [3.685, 5.461, 25.197], [1.287, 3.712, 23.194], [1.248, 8.964, 25.152], [1.692, 0.327, 21.138], [9.434, 1.922, 19.479], [8.936, 8.963, 25.2], [6.563, 3.554, 21.086], [6.536, 3.717, 23.187], [5.341, 7.112, 17.06], [4.138, 8.954, 19.811], [1.628, 7.204, 21.145], [7.787, 3.715, 24.773], [3.691, 8.968, 25.196], [6.495, 8.966, 25.141], [5.127, 8.967, 23.666], [10.678, 8.841, 21.518], [10.379, 8.965, 23.677], [3.69, 1.965, 25.196], [3.129, 0.569, 14.593], [4.006, 3.715, 23.379], [7.97, 3.126, 18.339], [8.462, 10.558, 18.918], [2.722, 9.044, 21.356], [4.011, 7.216, 23.386], [9.954, 9.322, 14.824], [5.126, 1.967, 23.666], [7.79, 0.214, 24.773], [1.246, 1.966, 25.154], [10.378, 1.966, 23.678], [2.54, 3.714, 24.776], [6.673, 0.245, 21.088], [10.551, 2.006, 21.561], [9.259, 7.218, 23.381], [6.49, 5.466, 25.144], [2.54, 7.215, 24.777], [6.537, 7.214, 23.185], [1.289, 7.218, 23.193], [10.65, 5.685, 21.464], [4.01, 0.218, 23.38], [10.668, 5.37, 17.457], [8.709, 7.389, 19.279], [2.545, 0.215, 24.778], [8.055, 9.187, 21.129], [9.647, 9.08, 19.809], [2.399, 2.17, 20.642], [10.241, 3.721, 19.624], [5.275, 3.614, 19.549], [1.242, 5.469, 25.145], [3.282, 2.935, 16.766], [8.933, 5.468, 25.196], [5.124, 5.465, 23.668], [3.931, 5.18, 19.955], [6.494, 1.968, 25.14], [8.568, 7.139, 14.855], [7.754, 5.114, 20.44], [10.353, 0.488, 16.04], [5.713, 7.515, 19.104], [9.263, 0.215, 23.387], [1.289, 0.214, 23.197], [6.538, 0.214, 23.187], [6.909, 10.5, 17.614], [10.374, 5.468, 23.672], [5.439, 1.864, 21.602], [6.248, 0.725, 11.39], [10.53, 3.569, 13.822], [9.536, 5.529, 12.989], [6.35, 8.875, 12.389], [6.991, 7.201, 20.882], [1.183, 9.663, 12.692], [2.336, 0.973, 12.583], [7.517, 9.101, 14.495], [3.486, 8.465, 17.774], [1.389, 7.483, 16.487], [8.996, 5.249, 18.551], [5.776, 10.302, 19.335], [0.293, 7.364, 14.574], [5.42, 8.987, 21.504], [1.738, 6.725, 13.058], [5.709, 1.46, 17.09], [3.754, 6.604, 15.619], [5.382, 5.386, 21.49], [1.212, 4.941, 15.012], [4.452, 8.256, 10.422], [4.064, 7.776, 13.074], [5.974, 3.694, 17.447], [8.788, 3.818, 14.945], [2.228, 5.124, 16.861], [11.067, 1.659, 14.632], [1.015, 8.174, 19.036], [10.627, 2.286, 11.962], [2.273, 1.818, 18.312], [5.912, 3.601, 15.311], [4.332, 5.481, 17.88], [8.354, 10.781, 16.204], [7.396, 5.244, 14.323], [4.103, 2.537, 13.1], [6.368, 8.888, 16.613], [4.798, 1.604, 15.042]]}, "run_times": ["melt and quench of 2 cells with the learned potential PET-MAD, 64 runs (180 atoms): 2,544 to 5,465 s each on 4 vCPUs (AMD EPYC, Intel Xeon).", "r²SCAN relaxation, 127 runs (180 atoms): 558 to 12,392 s each on 16 vCPUs (AMD EPYC, Intel Xeon).", "HSE06 single point, 4 runs (180 atoms): 775 to 987 s each on 16 vCPUs (AMD EPYC, Intel Xeon)."]}